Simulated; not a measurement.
{"formula": "MgInCr4Se8", "space_group": "F-43m", "property": "surface energy and work function", "of": {"face": "(1 1 1)", "terminations": ["Cr, with Mg at 0.73 Å beneath it as cut", "In, with 3 Se at 0.87 Å beneath it as cut"]}, "method": {"name": "r²SCAN on a slab", "program": "dft", "known_error": "In our r²SCAN tests on four faces of Fe and Ni, work functions were 0.25 to 1.0 eV too low, and Fe's mean surface energy matched measurement; other magnets' are untested."}, "notes": ["The slab was started in the crystal's magnetic order, and no other was tried at the face.", "The surface stress is rough: in our test on one face of a metal, it went from 0.8 to 1.9 N/m with the mesh and the thickness.", "The moments are sizes, for each element's outermost atoms, however deep those lie. Each is within a sphere whose radius is about 0.4 of its atom's shortest bond, so a change in that bond at the face changes the value by that alone.", "The cut breaks 5.9 Cr–Se (2.59 Å), 2.0 In–Se (2.62 Å) and 2.0 Mg–Se (2.56 Å) bonds per nm², for the two new faces together.", "The slab's two sides differ, so its energy and stress are their means, and any pair of numbers is in the order of the terminations.", "The slab is bare and stoichiometric. A learned potential (PET-OMat) chose its cut and starting positions, from which r²SCAN relaxed it, with its middle held. A reconstruction may have been missed, and no other thickness was tried.", "The remaining notes are on the crystal's structure and ground state.", "Without a U, r²SCAN can turn an insulating sulfide or selenide with moments into a metal, as r²SCAN did GaV₄S₈ in our tests, though most such metals had no gap in HSE06 either.", "r²SCAN can give a metal moments that are too large, or that the real one lacks, and can choose the wrong order."], "caution": "Some of these results are doubtful; see the notes after them.", "structure": {"cell": {"a": 10.819}, "sites": [["Mg", "4a", 0, 0, 0], ["In", "4c", 0.25, 0.25, 0.25], ["Cr", "16e", 0.6277, 0.6277, 0.6277], ["Se", "16e", 0.3897, 0.3897, 0.3897], ["Se", "16e", 0.8633, 0.8633, 0.8633]], "relaxed_in": "r²SCAN", "starting_structure": "a guess, made by putting other elements into another crystal's structure, and relaxing or resizing it with learned potentials", "slab": {"atoms": 28, "thickness_A": 12.5, "surface_cell": {"a": 7.65, "b": 7.65, "gamma": 120.0}}}, "values": {"mean_surface_energy_J_per_m2": 0.61, "work_function_eV": [3.69, 5.26], "mean_tensile_surface_stress_averaged_over_directions_N_per_m": 0.0, "outer_atoms_move_out_from_slab_middle_A": [{"Cr": -0.2}, {"In": -1.07}], "moment_within_spheres_of_topmost_atoms_μB": [{"Cr": 3.76}, {"Cr": 2.96}], "their_moment_within_spheres_in_the_crystal_μB": [{"Cr": 3.1}, {"Cr": 3.1}]}, "ground_state": {"method": "r²SCAN", "program": "dft", "energy_above_hull_meV_per_atom": 12, "magnetic_order": "ferromagnetic"}, "notes_on_the_results": {"notes": ["Relaxing moves Mg atoms by up to 1.4 Å, so the values are of a face that has rearranged, and may no longer end as it was cut.", "Another cut of this face gives 0.67 J/m², as the mean of its two sides.", "The remaining notes are on the crystal's structure and ground state.", "The ground state's Fermi level lies about 0.8 eV above a gap of about 0.6 eV, with 1 electron between them for every 14 atoms."]}, "run_times": {"this_property": ["The learned potential PET-OMat, first guess at the structure, which DFT may not use (14 atoms): 7 s on 4 vCPUs (AMD EPYC).", "The learned potential PET-OMat, screening and relaxations of candidate slabs, 3 runs (at most 96 atoms): from 88 s (1 face) to 4.0 min (7 faces) on 16 vCPUs, summing to 7.6 min.", "r²SCAN relaxation in a fixed cell, 6 runs (spin-polarised, cell with vacuum): from 67 s (28 atoms, 25 k-points, 5 steps) to 7.9 min (84 atoms, 12 k-points, 7 steps) on 16 vCPUs, summing to 18 min.", "r²SCAN single point, 11 runs (spin-polarised): from 48 s (28 atoms, 64 k-points, cell with vacuum) to 4.8 min (28 atoms, 384 k-points) on 16 vCPUs (AMD EPYC), summing to 31 min.", "r²SCAN single point with band energies (56 atoms, 32 k-points, bands at 14 k-points, spin-polarised, cell with vacuum): 4.4 min on 16 vCPUs (AMD EPYC).", "Together these used 16 vCPU-hours.", "These runs were for 6 cuts of its faces together."]}}